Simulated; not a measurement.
{"formula": "C6H6CaCl2N2O", "space_group": "Pc", "property": "relaxed structure and formation energy", "method": {"name": "r²SCAN+rVV10", "program": "dft", "known_error": "On molecular and organic crystals with hydrogen in our tests, none with a Hubbard U, it put 14 formation energies 0.1 eV per atom below their measured enthalpies, and made volumes 5% too small, on average. Its competing phases and elements may have used any of our builds. Put on one zero, their energies agreed within 0.13 meV per atom in nine of ten, but about one magnetic run in fifty ended in another state."}, "notes": ["The hull is built from a list of measured and predicted phases of these elements, in the same method. Most of those were relaxed by a learned potential and then loosely by DFT, which in a few left the potential's cell as it was.", "The formation energy leaves out zero-point energy, which matters with so much hydrogen, and in our tests those of compounds rich in N–H bonds lay 0.06 to 0.19 eV per atom below their measured enthalpies.", "An organic compound can lie far above the hull and still keep, since its bonds change only over high barriers.", "The groups are judged by their atoms' distances, and leave out bonds to metals.", "A label such as C1 counts that element's sites, in the structure's order.", "The formation energy is relative to fcc Ca, graphite, O₂ molecules, N₂ molecules, H₂ molecules and Cl₂ molecules.", "Our list of phases has no other structure of this formula, so none was compared.", "The gap in r²SCAN+rVV10 is typically 20 to 30% too narrow, by our tests."], "values": {"formation_energy_eV_per_atom": -0.64, "energy_above_hull_meV_per_atom": 167, "cohesive_energy_eV_per_atom": 4.95, "band_gap_eV": 3.94, "gap_is_direct": false, "least_direct_gap_eV": 4.01, "density_g_per_cm3": 1.66, "volume_Å3_per_atom": 12.98, "magnetic_order": "none", "covalent_groups_of_non_metals_per_formula_unit": {"C6H6N2O": 1}, "dimensions_of_bonding": 2, "is_polar": true, "nearest_neighbours_Å": {"N–H": 1.01, "C–H": 1.08, "C–O": 1.24, "C–N": 1.33, "C–C": 1.39, "Ca–O": 2.28, "H–Cl": 2.29}, "neighbours": {"Ca": "1 O at 2.28 Å, 1 N at 2.51 Å and 4 Cl at 2.70 to 2.74 Å [CaONCl₄ octahedron, angles 87 to 95°]", "C1 and C3": "1 H at 1.08 Å and 2 C at 1.39 Å (C–C–C 119°)", "C2 and C6": "1 H at 1.08 to 1.09 Å, 1 N at 1.33 to 1.34 Å and 1 C at 1.39 Å (N–C–C 123°)", "C4": "3 C (2 at 1.39 and 1 at 1.49 Å)", "C5": "1 O at 1.24 Å, 1 N at 1.33 Å and 1 C at 1.49 Å", "O": "1 C at 1.24 Å and 1 Ca at 2.28 Å", "N1": "2 H at 1.01 and 1.02 Å (119° apart) and 1 C at 1.33 Å", "N2": "2 C at 1.33 and 1.34 Å (118° apart) and 1 Ca at 2.51 Å", "H1, H2, H5 and H6": "1 C at 1.08 to 1.09 Å", "H3 and H4": "1 N at 1.01 to 1.02 Å, facing 1 Cl at 2.29 to 2.33 Å (N–H···Cl 160 to 163°)", "Cl1 and Cl2": "1 H at 2.29 to 2.33 Å (bonded to another atom) and 2 Ca at 2.70 to 2.74 Å (Ca–Cl–Ca 91°)"}, "shortest_distances_of_other_pairs_Å": {"Ca–Ca": 3.88}, "lowest_mixture_of_other_formulas": [{"formula": "Ca(NH3)2Cl2", "space_group": "Imma", "share_of_atoms": 0.34, "formation_energy_eV_per_atom": -1.083, "structure_is_by_analogy": true}, {"formula": "C", "share_of_atoms": 0.315}, {"formula": "NH4Cl", "space_group": "P-43m", "share_of_atoms": 0.185, "formation_energy_eV_per_atom": -0.706, "structure_is_from": "the Materials Project"}, {"formula": "CaCO3", "space_group": "Pnma", "share_of_atoms": 0.093, "formation_energy_eV_per_atom": -2.484, "structure_is_from": "the Materials Project"}, {"formula": "NH4CaCl3", "space_group": "Pmc2_1", "share_of_atoms": 0.056, "formation_energy_eV_per_atom": -1.408, "structure_is_from": "Alexandria"}, {"formula": "N2", "space_group": "P4_2/mnm", "share_of_atoms": 0.012, "formation_energy_eV_per_atom": -0.047, "structure_is_from": "the Materials Project"}], "energy_above_that_mixture_meV_per_atom": 167}, "measured": ["Measured at 293 K: a = 3.957 Å, b = 8.143 Å, c = 15.172 Å and β = 96.37° (Braga et al., CrystEngComm, 2014; COD 7216633). The relaxed volume is 3.9% smaller. In the measured cell, the relaxed fractional coordinates put the farthest atom 0.56 Å from its measured place. One C atom's nearest O in the measured crystal lies at 1.21 Å, and in the relaxed one those two lie 1.24 Å apart. Either the calculation or the measurement may be at fault, since published coordinates are often much less sure than the cell.", "Measured: volume 13.49 Å³/atom (293 K, diffraction)."], "structure": {"cell": {"a": 3.883, "b": 8.152, "c": 14.905, "beta": 98.07}, "sites": [["Ca", "2a", 0.004, 0.073, -0.0036], ["C", "2a", -0.0424, 0.4516, 0.3148], ["C", "2a", 0.0192, 0.2203, 0.7849], ["C", "2a", 0.0512, 0.4973, 0.7328], ["C", "2a", 0.0762, 0.3296, 0.7166], ["C", "2a", 0.152, 0.2593, 0.6295], ["C", "2a", 0.9078, 0.4307, 0.8789], ["O", "2a", 0.0848, 0.1125, 0.6121], ["N", "2a", 0.2874, 0.3566, 0.5717], ["N", "2a", 0.9439, 0.2692, 0.8654], ["H", "2a", 0.0411, 0.0894, 0.7742], ["H", "2a", 0.0942, 0.4123, 0.1823], ["H", "2a", 0.3587, 0.4747, 0.5855], ["H", "2a", 0.3495, 0.304, 0.5141], ["H", "2a", 0.8371, 0.4655, 0.9442], ["H", "2a", 0.9245, 0.3229, 0.3291], ["Cl", "2a", 0.4656, 0.1037, 0.4114], ["Cl", "2a", 0.5446, 0.2603, 0.0727]], "relaxed_in": "r²SCAN+rVV10", "before_relaxation": {"source": "a measured one from the Crystallography Open Database", "space_group": "Pc", "cell": {"a": 3.957, "b": 8.143, "c": 15.172, "beta": 96.37}, "sites": [["Ca", "2a", 0, 0.0737, 0], ["C", "2a", 0.0012, 0.4671, 0.319], ["C", "2a", 0.0073, 0.208, 0.7803], ["C", "2a", 0.0683, 0.4814, 0.7354], ["C", "2a", 0.073, 0.3158, 0.7146], ["C", "2a", 0.1455, 0.2606, 0.6256], ["C", "2a", 0.9448, 0.4151, 0.8797], ["O", "2a", 0.1279, 0.1156, 0.608], ["N", "2a", 0.216, 0.3739, 0.5675], ["N", "2a", 0.9472, 0.2557, 0.8614], ["H", "2a", 0.0041, 0.0771, 0.7654], ["H", "2a", 0.1177, 0.4279, 0.1856], ["H", "2a", 0.2192, 0.4945, 0.5847], ["H", "2a", 0.2668, 0.3402, 0.5059], ["H", "2a", 0.8958, 0.4535, 0.9458], ["H", "2a", 0.9939, 0.3371, 0.3355], ["Cl", "2a", 0.4759, 0.1083, 0.4203], ["Cl", "2a", 0.5344, 0.2517, 0.0748]]}}, "notes_on_the_results": {"notes": ["DFT reaches this structure both by itself and after a learned potential has taken the relaxation's first steps. No distortion of lower symmetry was looked for, except any that an order of spins or orbitals brings, so the crystal may be unstable against one.", "Through its 1 O, 1 N and 4 Cl, Ca shares edges with 2 Ca. That count leaves out C.", "The strongest bonds, judged by their lengths, form layers, and the shortest contact between those is H–Cl at 2.29 Å. Between atoms other than H it is N–Cl at 3.28 Å.", "The relaxed crystal is itself among the listed phases, and the Materials Project or the COD lists a sample in its space group.", "No moments survive from a start with parallel spins.", "The band gap is indirect, from the zone-boundary point k = (0, 0.5, 0) to the zone-boundary point k = (0.5, 0.5, 0). The least direct gap lies at the zone-boundary point k = (0.5, 0.5, 0). Here k is in the reciprocal axes of the conventional cell."]}, "run_times": {"relaxation_and_ground_state": ["The learned potential PET-MAD, first guess at the structure, which DFT may not use (36 atoms): 15 s on 4 vCPUs (Intel Xeon).", "r²SCAN+rVV10 single point, 2 runs (36 atoms, 20 k-points, spin-polarised): 14 to 16 s each on 16 vCPUs (AMD EPYC).", "r²SCAN+rVV10 relaxation, 3 runs (36 atoms): from 18 s (84 k-points, 2 steps) to 34 s (20 k-points, 12 steps) on 16 vCPUs (AMD EPYC), summing to 73 s.", "r²SCAN+rVV10 single point with band energies, 2 runs (36 atoms, 20 k-points): 28 s (bands at 33 k-points) and 39 s (bands at 82 k-points) on 16 vCPUs (Intel Xeon).", "Together these used 46 vCPU-minutes."]}}